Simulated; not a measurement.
{"title": "Selective deposition: the packing of a layer of phenol on bare Mo(110)", "series": [{"series": "Selective deposition: a layer of phenol on each surface", "what_changes": "the surface"}, {"series": "Selective deposition: a layer of each inhibitor on bare Mo(110)", "what_changes": "the inhibitor"}], "layer": "a layer of C₆H₅O from phenol, held by O–Mo and C–Mo bonds", "equation": "phenol → C₆H₅O* + ½ H₂", "notation": "A star marks what is bound to the surface.", "method": {"slab": "The slab was cut from the bulk crystal, with 4 atomic layers. The lowest 2 are held at the bulk's places. Its pattern was then repeated in a wider cell. For this record DFT relaxed all but the 44 held atoms of the slab's 88 (Mo₈₈), in a periodic cell of 12.96 by 13.34 Å at 117° (1.54 nm²) that is 25 Å high.", "dft": "Plane-wave PAW DFT, with a cutoff of 540 eV (around which the plane waves fade out), a 2×2 mesh of k-points shifted from Γ by 0.5 and 0.5 of a step, Gaussian smearing of 0.2 eV and a dipole correction. Each gas is one molecule in a box, at the same cutoff. Structures were converged on r²SCAN+rVV10's own forces, nearly always to 0.04 eV/Å, and to 0.1 unless a doubt says otherwise, by our optimiser, in which a learned potential only chooses the next point. Each energy is then a single point with a search for lower electronic states, magnetic ones included. The values in optB88-vdW, rev-vdW-DF2 and RPBE are such single points on r²SCAN+rVV10's structures, and not those methods' own minima or saddles. RPBE has no dispersion term, so can put a state that dispersion binds, as it does a large adsorbed molecule, far too high.", "form": "Its form is the product of a first reaction on the clean face: scission of its O–H bond. Our rule on r²SCAN+rVV10's rates picked it as the likeliest to last, of the forms that were calculated. The hydrogen that it leaves on the face is taken to go as H₂, with no barrier calculated. The fragment may well go on to lose more, which this layer leaves out.", "search": "Molecules were added one at a time, from 501 starts in all, which the potential PET-MAD (PET-MAD-S 1.6, learned from r²SCAN without spin), with D3(BJ) added, relaxed and ranked. The molecules could change their sites, and evenly spaced starts were tried too. The best were also annealed from 450 K with a second learned potential. At each listed coverage DFT took a few steps from the best few of each search, and relaxed the lowest. A lower packing may exist."}, "known_errors": ["This method's transition states missed our check against measurements: r²SCAN+rVV10 put 18 of 19, mostly of small molecules on silicon and metals, lower against the gas than experiments do, and was off by 0.38 eV on average (76% of their mean size, or 3.7 decades in a rate at 250 °C), and rev-vdW-DF2 by 0.30 eV (59%). A second check judged r²SCAN+rVV10's mean errors by pass marks that we fixed beforehand. Its measurements are mostly of small molecules, and its desorptions mostly of weakly bound ones, near 200 K. The 55 free-energy barriers to desorption from metals were 22% off, mostly too high, which passes, but is no better than guessing one value for all (rev-vdW-DF2 was 30% off, mostly too low, and misses). Without Au and Ag r²SCAN+rVV10's error is 32%, which would miss. The 31 on bare oxides and graphite were 18% off, which passes (rev-vdW-DF2 was 29% off, and misses). The 20 prefactors of desorption were 1.5 decades off, mostly too high, which only just passes, but is no better than guessing one value for all. The 16 free-energy barriers to a first reaction on metals were 26% off, mostly too low, which misses (rev-vdW-DF2 was 26% off, mostly too low, and misses). The 14 free-energy barriers to a layer's decomposition on metals were 51% off, mostly too high, which misses, and is no better than guessing one value for all (rev-vdW-DF2 was 50% off, and misses). The worst was four times too high, in a perfect layer that left its fragments no free site, and 3 more layers gave no value. The 10 chances that a precursor reacts at a collision were 4.2 decades off, too high in 8, which misses, and is no better than guessing one value for all (rev-vdW-DF2 was 4.0 decades off, too high in 8, and misses). About half of those references are our estimates from the dose that saturates a face, whereas the calculation is for its best site. The 12 chances that H₂ or CH₄ reacts at a collision with a metal were 1.6 decades off, too high in 12, which passes (rev-vdW-DF2 was 1.0 decades off, too high in 10, and passes). The 43 full layers' densities were 27% off, which misses. On metals the outcome was right for 42 of 43 molecules that react on heating, and 18 of 27 that leave whole, which misses. Another 5 of its slowest cases hadn't ended. No rate was checked for a precursor of Mo, Ru or Hf, on a native oxide, or for any precursor on a layer.", "Of 30 random early layers that were searched again, twice as hard and from another seed, 28 (nine on conductors) were compared in r²SCAN+rVV10, as the other two had since been given another form. The full layer's count changed in 10 (36%), by one molecule in seven and by two in three, so its density is rough. At the same coverage the mean energy of adding moved by 0.05 eV on average (4% of its mean size), either way. The first molecule's moved by over 0.1 eV in five, and by 0.69 eV (32%) at most.", "Every molecule takes one form, that of the first on the clean face, and counts only if it lies about as close to the face as that. Later reactions, such as further bonds to the face or cross-links, are left out, as are the barriers to adding each molecule. The cell holds a whole number of molecules, so the density comes in steps of 0.65 per nm². A real layer has disorder and gaps that so small a cell can't show.", "Energies are electronic ones, extrapolated to no smearing, with no zero-point, thermal or entropy terms and no spin–orbit coupling. They hold for this slab and coverage, and the slab's size wasn't varied for this case.", "These are calculated steps on ideal slabs, and no forecast of whether or where a film grows, even where the methods agree. A rule that we built on such steps called 22 of 50 published cases of selective deposition rightly (44%), where always saying “no selectivity” gets 25."], "doubts": ["Some of these results are doubtful; see the notes after them."], "coverages": {"about": "An energy of adding is the equation's, for each molecule that was added since the row before, and is negative where that is favourable. Heights are those of each molecule's top atom above the clean face's four highest heavy atoms. The hidden share and the widest opening (a circle's diameter) are of the molecules' van der Waals spheres, seen from straight above. The spacing is the mean distance to the nearest molecule's foot. Charges are Bader's, for each molecule's largest fragment. All but the energies are r²SCAN+rVV10's.", "in_order": [{"molecules": 0, "per_nm2": 0.0, "dipole_e_Å": 0.1, "work_function_eV": 4.76}, {"molecules": 1, "per_nm2": 0.7, "energy_of_adding_eV": {"r²SCAN+rVV10": -3.28, "rev-vdW-DF2": -3.04, "optB88-vdW": -2.85, "RPBE": -1.13}, "bonds_to_the_face": {"O–Mo": {"for_each_molecule": 2.0, "mean_Å": 2.26}, "C–Mo": {"for_each_molecule": 10.0, "mean_Å": 2.41}}, "heights_Å": [2.9], "spacing_Å": 13.0, "hidden_share": 0.24, "widest_opening_Å": 8.2, "charge_e": -1.69, "dipole_e_Å": 0.51, "work_function_eV": 4.27}, {"molecules": 2, "per_nm2": 1.3, "bonds_to_the_face": {"O–Mo": {"for_each_molecule": 2.0, "mean_Å": 2.27}, "C–Mo": {"for_each_molecule": 8.5, "mean_Å": 2.4}}, "heights_Å": [2.9, 2.9], "spacing_Å": 6.4, "hidden_share": 0.47, "widest_opening_Å": 7.4, "charge_e": -1.62, "dipole_e_Å": 0.78, "work_function_eV": 3.94}, {"molecules": 3, "per_nm2": 2.0, "bonds_to_the_face": {"O–Mo": {"for_each_molecule": 1.0, "mean_Å": 2.04}, "C–Mo": {"for_each_molecule": 10.7, "mean_Å": 2.49}}, "heights_Å": [2.8, 2.8, 2.8], "spacing_Å": 5.8, "hidden_share": 0.7, "widest_opening_Å": 5.4, "charge_e": -1.46, "dipole_e_Å": 0.8, "work_function_eV": 3.91}, {"molecules": 4, "per_nm2": 2.6, "is": "the full layer", "bonds_to_the_face": {"O–Mo": {"for_each_molecule": 1.5, "mean_Å": 2.19}, "C–Mo": {"for_each_molecule": 9.0, "mean_Å": 2.46}}, "heights_Å": [2.7, 2.8, 2.8, 2.8], "spacing_Å": 5.8, "hidden_share": 0.92, "widest_opening_Å": 1.2, "charge_e": -1.47, "dipole_e_Å": 0.98, "work_function_eV": 3.68}, {"molecules": 5, "per_nm2": 3.3, "is": "one more than the full layer", "bonds_to_the_face": {"O–Mo": {"for_each_molecule": 2.2, "mean_Å": 2.24}, "C–Mo": {"for_each_molecule": 5.6, "mean_Å": 2.44}}, "heights_Å": [2.8, 2.9, 2.9, 5.7, 6.8], "spacing_Å": 4.4, "hidden_share": 0.95, "widest_opening_Å": 0.9, "charge_e": -1.27, "dipole_e_Å": 1.38, "work_function_eV": 3.21}]}, "full_layer": {"criterion": "By our own criterion the layer is full once further molecules would each gain over 2.0 eV less than the first, on average. That is, roughly and within bounds of our own, how much more weakly a molecule could bind and still be taken up and stay at 200 °C.", "molecules": 4, "per_nm2": 2.6, "count_by_each_method_among_the_listed_coverages": {"r²SCAN+rVV10": 4, "rev-vdW-DF2": 4, "optB88-vdW": 4, "RPBE": 5}}, "values": [{"quantity": "the energy of adding the first molecule", "eV": {"r²SCAN+rVV10": -3.28, "rev-vdW-DF2": -3.04, "optB88-vdW": -2.85, "RPBE": -1.13}, "agreement": "The slab's 3 methods with dispersion agree on the sign, and span 0.43 eV, or 13% of r²SCAN+rVV10's value. RPBE, without dispersion, has the same sign as r²SCAN+rVV10."}, {"quantity": "the mean energy of adding a molecule, up to the full layer", "eV": {"r²SCAN+rVV10": -3.37, "rev-vdW-DF2": -3.1, "optB88-vdW": -2.97, "RPBE": -1.11}, "agreement": "The slab's 3 methods with dispersion agree on the sign, and span 0.40 eV, or 12% of r²SCAN+rVV10's value. RPBE, without dispersion, has the same sign as r²SCAN+rVV10."}], "notes": ["On a 3×3 mesh of k-points, r²SCAN+rVV10 moves the first molecule's energy by -0.02 eV (1%).", "On a 3×3 mesh of k-points, r²SCAN+rVV10 moves the full layer's mean energy by +0.01 eV (0%).", "optB88-vdW's values are less sure, since the program warned of the cell with 5 molecules (density in vacuum).", "rev-vdW-DF2's values are less sure, since the program warned of the cell with 5 molecules (density in vacuum).", "RPBE's values are less sure, since the program warned of the cell with 5 molecules (density in vacuum)."], "structure": {"about": "The full layer as r²SCAN+rVV10 relaxed it, in Å, without the hydrogens on carbon. The vacuum lies along +z.", "cell_in_the_plane": [[12.96, 0.0], [-6.1, 11.86]], "molecules": ["O -3.58 2.48 14.40; C -3.56 3.84 14.58; C -2.35 4.59 14.83; C -2.45 6.04 14.78; C -3.75 6.69 14.87; C -4.93 5.89 14.79; C -4.85 4.45 14.74", "O 5.24 4.10 14.74; C 3.94 4.41 14.71; C 2.95 3.38 14.83; C 1.55 3.75 14.71; C 1.13 5.13 14.91; C 2.14 6.14 14.86; C 3.55 5.81 14.82", "O 11.96 1.83 14.40; C 11.95 0.47 14.58; C 13.24 -0.13 14.74; C 13.32 -1.58 14.79; C 12.14 -2.37 14.87; C 10.84 -1.73 14.78; C 10.73 -0.28 14.83", "O -2.95 12.08 14.74; C -1.65 11.76 14.71; C -1.27 10.36 14.82; C 0.14 10.03 14.86; C 1.15 11.04 14.91; C 0.75 12.42 14.70; C -0.66 12.79 14.82"], "atoms_of_the_face_that_they_are_bonded_to": "Mo 4.27 11.31 12.67; Mo 3.42 6.02 12.64; Mo 8.06 1.64 12.69; Mo 1.48 10.82 12.72; Mo 0.81 5.36 12.72; Mo 5.63 3.81 12.74; Mo 5.41 1.09 12.64; Mo -1.13 10.16 12.64; Mo -1.98 4.87 12.67; Mo 2.98 3.22 12.64; Mo 2.76 0.50 12.74; Mo 8.74 7.01 12.64; Mo 8.25 4.35 12.54; Mo 0.33 2.67 12.69; Mo 0.14 -0.04 12.54; Mo 6.51 9.17 12.64; Mo 10.67 2.16 12.69"}, "notes_on_the_results": {"doubts": ["The program warned of the cell with 5 molecules (density in vacuum)."]}, "run_times": ["search for a layer's packing with the learned potential PET-MAD and D3(BJ), 9 runs (100 to 196 atoms): 341 to 1,018 s each on 32 vCPUs (AMD EPYC).", "r²SCAN+rVV10 relaxation, with the learned potential PET-MAD choosing the steps, 4 runs (88 to 136 atoms): 86 to 2,949 s each on 16 vCPUs (AMD EPYC, Intel Xeon).", "r²SCAN+rVV10 single point, with a search for lower electronic states, 12 runs (88 to 184 atoms): 777 to 3,075 s each on 16 vCPUs (AMD EPYC, Intel Xeon).", "anneals by molecular dynamics, and relaxations with a learned potential, and not DFT, 8 runs (100 to 184 atoms): 153 to 227 s each on one shared H100.", "r²SCAN+rVV10 start of a relaxation, with the learned potential PET-MAD choosing the steps, 40 runs (100 to 184 atoms): 135 to 1,155 s each on 16 vCPUs (AMD EPYC, Intel Xeon).", "r²SCAN+rVV10 relaxation of a molecule in the DFT code, with the learned potential PET-MAD choosing the steps, 2 runs (2 to 13 atoms): 11 to 48 s each on 8 vCPUs (AMD EPYC).", "r²SCAN+rVV10 single point of a molecule in the DFT code, with a search for lower electronic states, 2 runs (2 to 13 atoms): 20 to 70 s each on 8 vCPUs (AMD EPYC).", "search for a layer's weakest molecule with the learned potential PET-MAD and D3(BJ) (136 atoms): 31 s on 16 vCPUs (Intel Xeon).", "rev-vdW-DF2 single point, with a search for lower electronic states, 6 runs (88 to 148 atoms): 410 to 1,437 s each on 16 vCPUs (AMD EPYC, Intel Xeon).", "optB88-vdW single point, with a search for lower electronic states, 6 runs (88 to 148 atoms): 469 to 1,585 s each on 16 vCPUs (AMD EPYC, Intel Xeon).", "RPBE single point, with a search for lower electronic states, 6 runs (88 to 148 atoms): 458 to 854 s each on 16 vCPUs (AMD EPYC, Intel Xeon).", "rev-vdW-DF2 single point of a molecule in the DFT code, with a search for lower electronic states, 2 runs (2 to 13 atoms): 18 to 20 s each on 8 vCPUs (AMD EPYC).", "optB88-vdW single point of a molecule in the DFT code, with a search for lower electronic states, 2 runs (2 to 13 atoms): 16 to 20 s each on 8 vCPUs (AMD EPYC).", "RPBE single point of a molecule in the DFT code, with a search for lower electronic states, 2 runs (2 to 13 atoms): 9 to 20 s each on 8 vCPUs (AMD EPYC, Intel Xeon).", "r²SCAN+rVV10 single point, with a search for lower electronic states, 2 runs (100 to 136 atoms): 1,089 to 2,267 s each on 32 vCPUs (AMD EPYC, Intel Xeon)."]}